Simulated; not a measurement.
{"formula": "Bi2O3", "space_group": "Pccn", "property": "point defect", "of": {"defect": "Sn on Bi's site"}, "method": {"name": "r²SCAN supercell at one k-point, searched from several starting structures in PBEsol, relaxed in VASP, given its energies by single points in our DFT code, corrected for its size, and set against HSE06's band edges", "program": "VASP 6.6.1 for the supercells' structures, with our DFT code for their energies, our DFT code for the band edges and the permittivity, and pydefect 0.10.1 for the correction", "known_error": "Twenty donors' levels were 0.15 eV from measured ones on average, but the seven deeper than 0.1 eV were 0.4 off and the worst 1.4; formation energies were 0.5 eV off for Schottky and Frenkel pairs, nearly all in halides, and a like calculation of neutral oxygen vacancies was 0.8 eV off. All those tests but the oxygen vacancies' had VASP's energies for the supercells, and not our DFT code's. The cells weren't relaxed again in our DFT code, which would usually change the energies only slightly. A capture's relaxation and emission peak are more sensitive to that."}, "notes": ["Charges from +1 to −1 were calculated, in a supercell of 80 atoms whose images lie 11.2 Å apart. There, at one mean-value k-point, away from Γ, VASP relaxed eight defect structures with PBEsol, and then, with r²SCAN, the best at each charge that the defect held. A relaxation stops, often at its first step in the second functional, once it is predicted to gain under 4 meV more in the first or 8 meV in the second, and that gain is counted. One that runs out of steps may have up to 50 meV left. The size correction (after Kumagai and Oba) uses a static permittivity of 15 to 63 by axis.", "Only the nearest neighbours are listed, so longer bonds may be left out. In such a compound of Bi, HSE06's gap may be too wide as well as too narrow, and the levels' depths err with it. The edges' error also passes into the formation energies of charged states, and of those with a shallow or localised carrier."], "caution": "Some of these results are doubtful; see the notes after them.", "structure": {"cell": {"a": 5.118, "b": 12.689, "c": 5.602}, "sites": [["Bi", "8e", 0.0418, 0.1261, 0.1823], ["O", "4c", 0.25, 0.25, 0.4902], ["O", "8e", 0.1256, 0.0575, 0.8343]], "relaxed_in": "r²SCAN", "starting_structure": "a measured one from the Crystallography Open Database"}, "values": {"host_band_gap_eV": 3.27, "stable_charges": [1, -1], "transition_levels": [{"charges": "+1/-1", "above_valence_band_eV": 1.87, "below_conduction_band_eV": 1.41}], "formation_energy_with_fermi_level_at_valence_band_top_eV": {"+1": -0.24, "0": 1.88, "-1": 3.49}, "formation_energy_with_fermi_level_in_mid_gap_eV": 1.4, "growth_for_these_energies": {"favours_the_defect": "most", "chemical_potentials_from_elements_at_0_K_eV": {"Sn": -1.52, "Bi": 0.0}, "in_equilibrium_with": ["elemental Bi", "solid Bi₂Sn₂O₇ from OQMD"]}, "capture_of_a_carrier": {"charge_before": 0, "captures": "electron", "zero_phonon_line_eV": 1.66, "relaxation_energy_eV": 1.08, "mean_phonon_energy_meV": 40, "huang_rhys_factor": 26.9, "classical_barrier_to_nonradiative_capture_eV": 0.08, "emission_peak_if_radiative_eV": null, "emission_width_at_300_K_eV": null}}, "ground_state": {"method": "r²SCAN", "program": "our DFT code", "energy_above_hull_meV_per_atom": 0, "magnetic_order": "none"}, "notes_on_the_results": {"notes": ["Aligned by the mean electrostatic potential, HSE06's valence-band top lies 0.44 eV below r²SCAN's, and its conduction-band bottom 0.17 eV above r²SCAN's, whose gap is 2.67 eV with the supercell's settings. These values leave out spin–orbit coupling, which narrows the ground state's gap by 0.09 eV. Unless it is said below, a deep level stays put while those edges move, so its depth changes by that edge's shift.", "The formation energies and levels are from single points in our DFT code with r²SCAN, at the same k-point, on the structures that VASP relaxed: the perfect cell's and the defect's at charges of +1, 0 and −1. The elements' energies are our DFT code's too, as the chemical potentials are. The structures, the spins, the orbitals that decide which states count and the relaxation that follows a capture are VASP's. So are r²SCAN's own gap and band edges above.", "The level (+1/−1) takes more than one electron at once (negative U), and there the charge 0 lies 0.26 eV higher.", "At a charge of −1, it has 4 O at 2.11 to 2.51 Å, where Bi had 4 O at 2.09 to 2.48 Å. At a charge of +1, it has 5 O at 1.99 to 2.14 Å, where Bi had 4 O at 2.09 to 2.48 Å, and lies 0.4 Å off the site, and one O atom has moved 1.3 Å off its site.", "At a charge of 0 the defect can capture an electron from the conduction-band bottom, which frees 1.66 eV. The atoms then move, by 6.3 amu^½ Å in mass-weighted distance, and give 1.08 eV to phonons, so the emission peaks at 0.58 eV. Of that relaxation, 0.26 eV is the correction for the cell's size, mostly for the ions' polarisation beyond it. The motion and its forces are only those within the cell. By the forces that set off that motion, the phonons' mean energy is 40 meV, and so the Huang–Rhys factor is 27. That makes the band 0.49 eV wide at half its height in the cold, and 0.61 eV at 300 K. The two states' parabolas cross 0.08 eV up, which is the classical barrier to capture without light. Any error in HSE06's gap passes into these energies. This capture is at the level (0/−1), 1.61 eV above the valence-band top and 1.66 eV below the conduction-band bottom. That isn't among the levels above, since the state at a charge of 0 misses being stable by 0.26 eV where it comes nearest. In that state, with one unpaired electron and 42% of the atoms' spin on one Sn, it has 5 O at 2.02 to 2.38 Å, where Bi had 4 O at 2.09 to 2.48 Å. Stiff modes rule the phonons' mean energy, so the Huang–Rhys factor is a lower bound. By these energies so much of what the capture frees goes to phonons that it would hardly give light, so its peak and width are only for information. In our tests in GaN, this method's emission peaks were 0.15 to 0.9 eV too low.", "O₂ is taken as no richer than at 1000 K and 1 bar, and all else is at 0 K. With the Fermi level less than 0.24 eV above the valence-band top its energy is below zero, so it would form until it had pushed the Fermi level back.", "Another form of this crystal is 3 meV per atom lower, so this one may be unstable to a distortion that this supercell can't hold.", "The remaining notes are on the crystal's structure and ground state.", "Without spin–orbit coupling, a wide gap in r²SCAN of an oxide of Bi is typically within about 10% of the measured edge of absorption."]}, "run_times": {"this_property": ["Our DFT code, r²SCAN single point, 5 runs: from 14 s (20 atoms, 24 k-points) to 1.8 min (80 atoms, 1 k-point, spin-polarised) on 4 vCPUs, summing to 5.8 min.", "Our DFT code, HSE06 single point (20 atoms, 24 k-points): 51 s on 16 vCPUs (AMD EPYC).", "Our DFT code, r²SCAN single point with band energies (20 atoms, 64 k-points, bands at 4 k-points): 18 s on 4 vCPUs (AMD EPYC).", "Our DFT code, r²SCAN DFPT Γ-point phonons, permittivity and Born charges with their ground state (20 atoms, 48 k-points, further k-points of its own for the field's response): 1.7 min on 16 vCPUs (AMD EPYC).", "Our DFT code, r²SCAN DFPT Γ-point phonons with their ground state (20 atoms, 168 k-points): 2.4 min on 16 vCPUs (AMD EPYC).", "pydefect, finite-size charge corrections, 9 runs: 2 to 3 s each on 4 vCPUs (Intel Xeon), summing to 19 s.", "Its runs, timed or not, include those on the perfect crystal, and any on an element, but not those behind its hull of competing phases."]}}